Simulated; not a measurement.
{"formula": "Zn7O2(AsO6)(AsO4)", "space_group": "Imma", "property": "relaxed structure and formation energy", "method": {"name": "r²SCAN", "program": "dft", "known_error": "On oxides and halides in our tests, it missed measured formation enthalpies by 0.07 eV per atom and volumes by 1% on average. Its competing phases and elements may have used any of our builds. Put on one zero, their energies agreed within 0.13 meV per atom in nine of ten, but about one magnetic run in fifty ended in another state."}, "notes": ["A learned potential took the relaxation's first steps, and DFT finished it. No distortion of lower symmetry was looked for, except any that an order of spins or orbitals brings, so the crystal may be unstable against one.", "The hull is built from a list of measured and predicted phases of these elements, in the same method. Most of those were relaxed by a learned potential and then loosely by DFT, which in a few left the potential's cell as it was.", "A label such as Zn1 counts that element's sites, in the structure's order.", "The formation energy is relative to hcp Zn, black As (not its usual form) and O₂ molecules.", "Our list of phases has no other structure of this formula, so none was compared.", "The gap of an oxide of Zn, Cd, In or tetravalent Sn in r²SCAN is often half the real one."], "structure": {"cell": {"a": 5.835, "b": 18.117, "c": 8.478}, "sites": [["Zn", "4c", 0.25, 0.25, 0.25], ["Zn", "8g", 0.25, 0.0905, 0.25], ["Zn", "8h", 0, 0.0709, 0.6319], ["Zn", "8h", 0, 0.1638, 0.9791], ["As", "4a", 0, 0, 0], ["As", "4e", 0, 0.25, 0.6234], ["O", "8h", 0, 0.0086, 0.2166], ["O", "8h", 0, 0.17, 0.2206], ["O", "8h", 0, 0.1724, 0.7352], ["O", "8i", 0.2404, 0.25, 0.5102], ["O", "16j", 0.2211, 0.0736, 0.9955]], "relaxed_in": "r²SCAN", "before_relaxation": {"source": "a guess, made by putting other elements into another crystal's structure, and relaxing or resizing it with learned potentials", "space_group": "Imma", "cell": {"a": 5.828, "b": 18.11, "c": 8.481}, "sites": [["Zn", "4c", 0.25, 0.25, 0.25], ["Zn", "8g", 0.25, 0.0911, 0.25], ["Zn", "8h", 0, 0.0706, 0.6323], ["Zn", "8h", 0, 0.1642, 0.9798], ["As", "4a", 0, 0, 0], ["As", "4e", 0, 0.25, 0.6232], ["O", "8h", 0, 0.0087, 0.2163], ["O", "8h", 0, 0.1702, 0.2219], ["O", "8h", 0, 0.1722, 0.7349], ["O", "8i", 0.2411, 0.25, 0.5095], ["O", "16j", 0.2211, 0.0737, 0.9952]]}}, "values": {"formation_energy_eV_per_atom": -1.571, "energy_above_hull_meV_per_atom": 0, "cohesive_energy_eV_per_atom": 3.96, "band_gap_eV": 1.39, "gap_is_direct": false, "least_direct_gap_eV": 1.41, "density_g_per_cm3": 5.93, "volume_Å3_per_atom": 10.67, "magnetic_order": "none", "dimensions_of_bonding": 3, "is_polar": false, "nearest_neighbours_Å": {"As–O": 1.7, "Zn–O": 1.93}, "neighbours": {"Zn1, Zn2 and Zn4": "6 O at 2.05 to 2.21 Å [ZnO₆ octahedron, angles 73 to 106°]", "Zn3": "4 O (1 at 1.93, 2 at 1.95 and 1 at 2.04 Å) [ZnO₄ tetrahedron, angles 102 to 113°]", "As1": "6 O (2 at 1.84 and 4 at 1.86 Å) [AsO₆ octahedron]", "As2": "4 O at 1.70 Å [AsO₄ tetrahedron]", "O1 and O5": "1 As at 1.84 to 1.86 Å and 3 Zn at 1.93 to 2.19 Å", "O2": "5 Zn (1 at 2.05 and 4 at 2.07 Å)", "O3": "1 As at 1.70 Å and 2 Zn at 2.04 and 2.07 Å", "O4": "1 As at 1.70 Å and 3 Zn (2 at 2.18 and 1 at 2.21 Å)"}, "shortest_distances_of_other_pairs_Å": {"Zn–Zn": 2.89}, "lowest_mixture_of_other_formulas": [{"formula": "Zn3(AsO4)2", "space_group": "P2_1/c", "share_of_atoms": 0.619, "formation_energy_eV_per_atom": -1.529, "structure_is_from": "the Materials Project"}, {"formula": "ZnO", "space_group": "P6_3mc", "share_of_atoms": 0.381, "formation_energy_eV_per_atom": -1.636, "structure_is_from": "the Materials Project"}], "energy_above_that_mixture_meV_per_atom": -1}, "notes_on_the_results": {"notes": ["Through its 4 to 6 O, each Zn shares edges with 0 to 8 Zn and 0 to 2 As, and corners with 3 to 7 Zn (Zn–O–Zn 111 to 166°) and 0 to 4 As. Through its 6 O, As1 shares edges with 6 Zn, and corners with 6 Zn. Through its 4 O, As2 shares corners with 10 Zn.", "The relaxed crystal is itself among the listed phases, one built by analogy with a form of Co₇As₂O₁₂.", "No moments survive from a start with parallel spins.", "The band gap is indirect, from the zone-boundary point k = (0, 1, 0) to Γ. The least direct gap lies at Γ. Here k is in the reciprocal axes of the conventional cell."]}, "run_times": {"relaxation_and_ground_state": ["The learned potential PET-MAD, first guess at the structure, which DFT may not use (42 atoms): 14 s on 4 vCPUs (AMD EPYC).", "r²SCAN single point, 2 runs (42 atoms): 11 s (24 k-points, spin-polarised) and 13 s (96 k-points) on 16 vCPUs (AMD EPYC).", "r²SCAN relaxation (42 atoms, 24 k-points, 5 steps): 12 s on 16 vCPUs (AMD EPYC).", "r²SCAN single point with band energies, 2 runs (42 atoms, 24 k-points): 10 s (bands at 15 k-points) and 24 s (bands at 58 k-points) on 16 vCPUs (AMD EPYC).", "Together these used 20 vCPU-minutes."]}}